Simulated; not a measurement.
{"material": "amorphous SiO₂/largely crystalline HfO₂ with an oxide layer of 75% Y and 25% Tl", "family": "dipole layers between amorphous silica and largely crystalline hafnia", "design": {"dopant": "Tl", "codopant": "Y", "share": 75}, "added_cations_1e14_per_cm2": {"Tl": 1.81, "Y": 5.44}, "method": "Learned potentials made this structure. NEP89 quenched the two films, and PET-MAD relaxed them, and then, with every mass set to 25 u, melted the middle of the stack at 5000 K, held it at 3200 K for 4.5 ps, cooled it to 1400 K in 9 ps and then to 100 K, and relaxed it. r²SCAN at 500 eV (PAW, Γ point, dipole correction) then relaxed it for up to 12 steps, towards 0.12 eV/Å. Atoms tagged 0 stayed where the potentials put them, and those tagged 2 moved as one body. The undoped stacks' and crystalline oxides' values were calculated beforehand in the DFT code, with the same PAW files. A threshold shift is the vacuum step of a blank, which is the same stack with a layer of HfO₂, less this stack's.", "check_against_measurements": "This method missed its check: for six elements, differences between mean shifts were 0.32 V off, where 0.25 was allowed and predicting no change gives 0.44. That supports a large change's direction, and not its size. The other quantities are unchecked. No measured shift was compared for Tl. Measured with Y alone, in other stacks: −0.14 V for 0.1 nm of its oxide, and −0.22 V for 0.7 nm (Zheng et al., IEEE Transactions on Electron Devices, 2022).", "limits": "There is no silicon channel, gate metal or fixed charge, and the layer was put at the interface by hand. The potentials have no explicit long-range electrostatics. PET-MAD's energies favour large dipoles more than r²SCAN's do, so it probably exaggerates differences between layers. The slab's free faces can set its gap. The melt's height is fixed by an assumed volume for each oxide, which the added thickness mostly repeats.", "note": "This is one small glass. Its step scatters from glass to glass by 0.6 to 1.2 V, depending on the layer, so only the mean of many is a prediction. A state's shares are as the DFT code divides it among the atoms, and another division would give other shares.", "zero_of_the_shifts": "The blank only adds HfO₂ to HfO₂, which should shift nothing, yet its vacuum step lies 0.26 ± 0.05 V from that of the stack with no layer, for an unknown cause. So the zero of these shifts is unsure by about that much, and those from the blank were mostly more negative than the measured ones.", "threshold_shift_of_all_cells_V": {"mean": -0.614, "standard_error": 0.071, "cells": 126, "mean_from_the_stack_with_no_layer": -0.345}, "r2SCAN": {"vacuum_step_hafnia_less_silica_eV": -1.169, "slab_gap_eV": 4.315, "highest_filled_state_shares": {"O": 0.95, "Si": 0.0, "Hf": 0.05, "Y": 0.0, "Tl": 0.0}, "lowest_empty_state_shares": {"O": 0.41, "Si": 0.0, "Hf": 0.48, "Y": 0.02, "Tl": 0.08}, "threshold_shift_V": 0.142, "largest_force_left_eV_per_angstrom": 0.102, "dopants": {"Tl": {"effective_coordination_number": 5.45, "oxygen_bond_angstrom": 2.815, "share_of_its_oxygens_on_Si": 0.29, "share_of_its_oxygens_on_Hf": 0.86}, "Y": {"effective_coordination_number": 4.88, "oxygen_bond_angstrom": 2.241, "share_of_its_oxygens_on_Si": 0.48, "share_of_its_oxygens_on_Hf": 0.56}}, "Si_O_Si_bridges": 41, "oxygens_on_one_Si": 14, "O_O_bonds": 0}, "structure_from_the_learned_potentials": {"cell_angstrom": [10.5, 10.5, 29.0], "elements": "O Si O Si O O O O O O Si O Si O O O O Si O Si O O O Si O O Si O O O O Si Si Si O O Si O Si O O O O O O O Si Si Si O Si O Si Si O Si O O O O Si O Si Si O O O O O O Si O O Hf O O O O O O O Hf O O Hf O O Hf Hf Hf Hf O O O O O Hf O O O O O Hf O Hf Hf Hf O Hf O Hf Hf O O O Hf O Hf Hf O O O O Hf O O O O O O Hf O O Hf O O Hf O O Hf Hf O O O Y O O O O Y O O O Y Y Tl Y Tl O O Y O", "tags": "100011000101101101011011100110011111000111001110001001111000010000000100112112122211122211122211212112212121122112112112212212222112221121122211111111111111111111", "positions_angstrom": [[1.532, 3.712, 9.827], [8.499, 0.38, 6.466], [6.005, 5.307, 8.058], [9.253, 5.872, 7.001], [3.879, 0.812, 10.783], [6.868, 3.682, 10.098], [2.183, 1.842, 8.246], [8.112, 10.235, 7.909], [0.698, 2.908, 6.326], [6.293, 8.886, 9.11], [9.8, 2.844, 7.173], [7.882, 7.72, 10.706], [1.069, 2.182, 9.36], [5.594, 0.103, 7.439], [2.677, 4.571, 12.044], [1.331, 7.881, 13.742], [1.512, 9.627, 7.915], [6.364, 8.22, 10.557], [10.091, 1.973, 8.51], [9.088, 6.865, 9.926], [4.3, 3.966, 9.775], [7.318, 10.379, 5.454], [6.424, 0.889, 9.866], [2.885, 4.429, 10.435], [5.735, 9.466, 11.504], [7.854, 5.862, 6.168], [1.434, 7.113, 6.152], [0.623, 3.709, 14.121], [3.028, 8.512, 9.816], [1.994, 0.681, 5.886], [9.397, 4.352, 7.539], [9.698, 4.144, 13.467], [2.622, 8.7, 13.248], [2.495, 0.905, 11.717], [1.813, 9.73, 16.114], [5.247, 7.046, 10.613], [5.011, 2.874, 6.251], [5.503, 6.865, 5.95], [4.252, 7.87, 5.958], [8.758, 5.348, 10.421], [3.199, 7.52, 12.191], [1.266, 1.252, 10.664], [9.069, 6.907, 8.264], [4.816, 9.271, 5.242], [10.49, 7.302, 10.53], [2.791, 6.041, 10.09], [7.823, 4.352, 11.279], [2.5, 8.381, 8.307], [2.096, 2.129, 6.642], [8.59, 2.023, 6.443], [3.655, 7.289, 10.661], [5.71, 4.23, 5.67], [5.738, 3.947, 8.934], [0.695, 0.12, 16.859], [6.958, 4.848, 12.55], [5.429, 0.587, 11.114], [9.982, 9.755, 17.621], [1.685, 7.072, 7.771], [0.053, 6.23, 6.033], [9.991, 10.393, 6.16], [1.025, 9.971, 6.385], [8.658, 3.928, 14.707], [6.66, 10.376, 8.621], [6.28, 5.552, 6.457], [3.852, 8.416, 7.425], [5.303, 1.534, 5.369], [3.381, 3.003, 6.217], [5.571, 2.79, 7.795], [1.128, 8.597, 5.557], [2.186, 9.923, 12.299], [5.718, 0.02, 5.816], [2.946, 6.941, 5.466], [5.085, 3.088, 14.828], [5.886, 9.804, 13.755], [6.272, 9.044, 21.938], [3.076, 2.457, 19.464], [9.663, 4.897, 17.669], [6.27, 3.797, 21.939], [2.73, 1.903, 12.915], [8.023, 3.471, 23.75], [8.022, 8.722, 23.751], [4.52, 4.912, 22.232], [8.14, 8.425, 15.856], [1.391, 1.08, 17.92], [9.779, 9.119, 19.499], [9.771, 9.045, 21.934], [1.029, 1.029, 23.697], [8.021, 10.16, 22.224], [2.671, 4.173, 18.708], [2.764, 0.545, 19.413], [8.235, 0.019, 16.114], [9.774, 1.071, 21.743], [4.523, 1.029, 23.697], [2.769, 3.798, 21.94], [7.474, 1.899, 16.229], [6.522, 8.031, 13.474], [4.523, 10.159, 22.225], [4.604, 10.291, 20.168], [1.02, 3.469, 23.758], [6.554, 6.158, 15.926], [9.742, 5.75, 13.178], [6.272, 6.321, 21.748], [2.771, 7.575, 23.329], [0.583, 7.501, 19.534], [2.771, 2.322, 23.324], [4.668, 5.924, 16.644], [9.772, 2.325, 23.325], [6.383, 2.362, 18.954], [7.048, 7.744, 17.371], [1.017, 8.722, 23.752], [1.021, 4.91, 22.232], [9.697, 5.797, 19.354], [8.617, 7.541, 18.815], [2.774, 1.075, 21.737], [8.145, 10.24, 20.116], [2.54, 7.369, 19.663], [4.517, 3.469, 23.753], [6.096, 4.473, 19.367], [3.835, 9.585, 16.517], [9.775, 3.794, 21.938], [8.014, 1.032, 23.695], [1.08, 4.919, 19.931], [1.028, 6.282, 23.701], [1.02, 10.161, 22.224], [2.914, 8.959, 18.626], [2.776, 6.325, 21.745], [2.77, 9.05, 21.942], [9.771, 6.321, 21.748], [8.023, 6.281, 23.703], [8.063, 4.806, 20.088], [6.325, 0.464, 19.468], [6.27, 1.072, 21.739], [4.523, 8.719, 23.751], [6.272, 7.573, 23.329], [3.066, 6.234, 18.175], [6.977, 9.887, 17.8], [9.772, 7.577, 23.327], [4.366, 4.858, 20.162], [5.316, 0.112, 15.548], [6.27, 2.324, 23.322], [8.023, 4.911, 22.23], [4.522, 6.278, 23.707], [0.938, 10.179, 20.138], [4.2, 0.594, 17.802], [1.054, 6.424, 12.111], [6.199, 6.184, 18.434], [3.813, 9.098, 14.268], [3.427, 5.631, 15.198], [8.96, 3.386, 12.142], [5.368, 2.152, 16.774], [5.844, 1.178, 12.549], [10.14, 0.99, 15.926], [4.718, 4.119, 17.668], [7.634, 6.417, 14.094], [3.026, 3.692, 14.06], [1.071, 6.868, 16.0], [6.997, 2.537, 14.01], [9.76, 2.271, 19.628], [4.971, 8.004, 16.895], [1.818, 3.76, 16.981], [10.313, 3.316, 16.314], [7.659, 0.215, 14.213]]}, "structure_after_r2SCAN": {"cell_angstrom": [10.5, 10.5, 29.0], "elements": "O Si O Si O O O O O O Si O Si O O O O Si O Si O O O Si O O Si O O O O Si Si Si O O Si O Si O O O O O O O Si Si Si O Si O Si Si O Si O O O O Si O Si Si O O O O O O Si O O Hf O O O O O O O Hf O O Hf O O Hf Hf Hf Hf O O O O O Hf O O O O O Hf O Hf Hf Hf O Hf O Hf Hf O O O Hf O Hf Hf O O O O Hf O O O O O O Hf O O Hf O O Hf O O Hf Hf O O O Y O O O O Y O O O Y Y Tl Y Tl O O Y O", "tags": "100011000101101101011011100110011111000111001110001001111000010000000100112112122211122211122211212112212121122112112112212212222112221121122211111111111111111111", "positions_angstrom": [[1.503, 3.61, 9.866], [8.499, 0.38, 6.466], [6.005, 5.307, 8.058], [9.253, 5.872, 7.001], [3.736, 0.62, 10.694], [6.912, 3.595, 9.995], [2.183, 1.842, 8.246], [8.112, 10.235, 7.909], [0.698, 2.908, 6.326], [6.325, 8.841, 9.032], [9.8, 2.844, 7.173], [7.783, 7.566, 10.662], [1.042, 2.108, 9.352], [5.594, 0.103, 7.439], [2.702, 4.384, 12.033], [1.16, 7.606, 13.604], [1.512, 9.627, 7.915], [6.28, 8.082, 10.431], [10.091, 1.973, 8.51], [9.054, 6.791, 9.92], [4.319, 3.908, 9.783], [7.318, 10.379, 5.454], [6.344, 0.822, 9.893], [2.884, 4.301, 10.433], [5.589, 9.29, 11.374], [7.854, 5.862, 6.168], [1.434, 7.113, 6.152], [0.565, 3.396, 13.971], [2.99, 8.415, 9.82], [1.994, 0.681, 5.886], [9.397, 4.352, 7.539], [9.626, 3.841, 13.367], [2.426, 8.462, 13.123], [2.358, 0.67, 11.642], [1.613, 9.282, 15.94], [5.163, 6.907, 10.44], [5.011, 2.874, 6.251], [5.503, 6.865, 5.95], [4.252, 7.87, 5.958], [8.791, 5.248, 10.39], [3.116, 7.308, 12.13], [1.16, 1.106, 10.602], [9.069, 6.907, 8.264], [4.816, 9.271, 5.242], [10.429, 7.243, 10.572], [2.699, 5.892, 10.047], [7.861, 4.193, 11.196], [2.5, 8.381, 8.307], [2.096, 2.129, 6.642], [8.59, 2.023, 6.443], [3.574, 7.135, 10.602], [5.71, 4.23, 5.67], [5.738, 3.947, 8.934], [0.454, -0.391, 16.684], [6.965, 4.601, 12.473], [5.281, 0.421, 11.054], [9.768, 9.202, 17.421], [1.685, 7.072, 7.771], [0.053, 6.23, 6.033], [9.991, 10.393, 6.16], [1.025, 9.971, 6.385], [8.625, 3.444, 14.581], [6.66, 10.376, 8.621], [6.28, 5.552, 6.457], [3.852, 8.416, 7.425], [5.303, 1.534, 5.369], [3.381, 3.003, 6.217], [5.571, 2.79, 7.795], [1.128, 8.597, 5.557], [2.002, 9.676, 12.161], [5.718, 0.02, 5.816], [2.946, 6.941, 5.466], [4.958, 2.748, 14.76], [5.708, 9.488, 13.6], [6.052, 8.33, 21.688], [2.941, 1.878, 19.237], [9.584, 4.265, 17.454], [6.049, 3.084, 21.69], [2.617, 1.598, 12.886], [7.802, 2.757, 23.5], [7.802, 8.009, 23.501], [4.3, 4.198, 21.983], [7.924, 7.944, 15.637], [1.093, 0.602, 17.768], [9.573, 8.489, 19.267], [9.55, 8.332, 21.685], [0.808, 0.315, 23.448], [7.8, 9.446, 21.975], [2.506, 3.61, 18.525], [2.537, -0.009, 19.194], [7.983, -0.44, 15.924], [9.554, 0.357, 21.494], [4.302, 0.315, 23.447], [2.548, 3.085, 21.69], [7.275, 1.449, 16.087], [6.269, 7.704, 13.268], [4.302, 9.445, 21.976], [4.364, 9.61, 19.92], [0.799, 2.755, 23.508], [6.401, 5.701, 15.741], [9.657, 5.466, 13.188], [6.051, 5.608, 21.498], [2.55, 6.861, 23.08], [0.398, 6.853, 19.33], [2.55, 1.608, 23.075], [4.518, 5.43, 16.501], [9.551, 1.611, 23.076], [6.17, 1.77, 18.794], [6.863, 7.231, 17.192], [0.796, 8.008, 23.502], [0.801, 4.196, 21.983], [9.53, 5.163, 19.134], [8.462, 6.914, 18.557], [2.553, 0.362, 21.488], [7.906, 9.549, 19.891], [2.35, 6.912, 19.47], [4.296, 2.755, 23.504], [5.908, 3.916, 19.153], [3.648, 9.068, 16.338], [9.554, 3.08, 21.689], [7.794, 0.318, 23.445], [0.839, 4.188, 19.711], [0.807, 5.568, 23.452], [0.8, 9.448, 21.975], [2.668, 8.424, 18.313], [2.555, 5.611, 21.496], [2.549, 8.336, 21.693], [9.55, 5.607, 21.498], [7.803, 5.567, 23.454], [7.889, 4.154, 19.838], [6.088, -0.136, 19.283], [6.049, 0.358, 21.489], [4.302, 8.005, 23.501], [6.052, 6.859, 23.08], [2.92, 5.687, 18.08], [6.779, 9.342, 17.62], [9.551, 6.864, 23.077], [4.165, 4.198, 19.944], [5.278, -0.412, 15.485], [6.049, 1.61, 23.073], [7.803, 4.197, 21.98], [4.301, 5.565, 23.458], [0.763, 9.482, 19.898], [3.962, 0.068, 17.605], [0.946, 6.122, 12.032], [6.011, 5.673, 18.266], [3.609, 8.869, 14.144], [3.225, 5.352, 15.075], [8.994, 3.185, 11.955], [5.167, 1.64, 16.634], [5.645, 0.951, 12.516], [9.913, 0.476, 15.74], [4.587, 3.612, 17.493], [7.523, 6.228, 13.984], [2.906, 3.384, 14.032], [0.912, 6.441, 15.826], [6.873, 2.221, 13.946], [9.378, 1.645, 19.368], [4.781, 7.493, 16.745], [1.84, 3.202, 16.689], [10.298, 2.763, 16.088], [7.506, -0.178, 14.018]]}, "run_times": ["melt and quench of 2 cells with the learned potential PET-MAD, 64 runs (162 atoms): 1,993 to 5,493 s each on 4 vCPUs (AMD EPYC, Intel Xeon).", "r²SCAN relaxation, 126 runs (162 atoms): 98 to 1,571 s each on 16 vCPUs (AMD EPYC, Intel Xeon).", "HSE06 single point, 3 runs (162 atoms): 834 to 1,563 s each on 16 vCPUs (Intel Xeon)."]}